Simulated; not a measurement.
{"formula": "CaPd2Au5", "space_group": "Pbam", "property": "plasma frequency and Fermi velocity", "method": {"name": "r²SCAN", "program": "The DFT code and BoltzTraP2 26.3.1", "known_error": "In our tests on 28 metals, its plasma frequencies missed the measured ones by 13% in the median and were mostly too high, most of all in the magnets Fe and FeSn, at 1.7 and 2.6 times the measured."}, "notes": ["BoltzTraP2 interpolated the bands from 2208 irreducible k-points. The sums over the Fermi surface are at 300 K, without spin–orbit coupling. The plasma frequency is Drude's, unscreened. All electrons are taken to have one mean free path λ, which isn't calculated. Correlations that make electrons heavier are left out."], "values": {"plasma_frequency_eV": 4.76, "rms_fermi_velocity_1e5_m_per_s": 8.05, "resistivity_times_mean_free_path_1e-16_ohm_m2": 18.6, "lowest_plasma_frequency_eV": 4.34, "highest_plasma_frequency_eV": 4.99, "resistivity_times_mean_free_path_along_best_axis_1e-16_ohm_m2": 16.6, "resistivity_times_mean_free_path_along_worst_axis_1e-16_ohm_m2": 22.9}, "structure": {"cell": {"a": 5.832, "b": 11.689, "c": 4.148}, "sites": [["Ca", "2a", 0, 0, 0], ["Pd", "4h", 0.2416, 0.3735, 0.5], ["Au", "2c", 0, 0.5, 0], ["Au", "4g", 0.0011, 0.7507, 0], ["Au", "4h", 0.2453, 0.6285, 0.5]], "relaxed_in": "r²SCAN", "starting_structure": "a calculated one from the Alexandria database"}, "ground_state": {"method": "r²SCAN", "program": "dft", "energy_above_hull_meV_per_atom": 51, "magnetic_order": "none"}, "notes_on_the_results": {"notes": ["The plasma frequency is 4.99 eV along a, 4.91 along c and 4.34 along b, with a root mean square of 4.76. On their own k-mesh, these sums have 0.24 states per eV and atom at the Fermi level.", "The resistivity times λ is 16.6 × 10⁻¹⁶ Ω m² along c, 17.4 along a and 22.9 along b, with a harmonic mean of 18.6."]}, "run_times": {"this_property": ["r²SCAN single point with band energies, 13 runs (16 atoms, 180 k-points): from 21 s (bands at 56 k-points) to 1.7 min (bands at 320 k-points) on 16 vCPUs, summing to 12 min.", "BoltzTraP2, band interpolation and Boltzmann transport, 5 runs (16 atoms, 7 bands): from 5 s (56 irreducible k-points) to 32 s (2,208 irreducible k-points) on 4 vCPUs (AMD EPYC), summing to 59 s.", "Together these used 3.2 vCPU-hours."]}}